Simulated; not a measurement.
{"formula": "PbUO4", "space_group": "Pbcm", "property": "point defect", "of": {"defect": "Sm on Pb's site"}, "method": {"name": "HSE06 supercell at one k-point, with the atoms held where r²SCAN left them after a search in PBEsol, and corrected for its size, with the 4f electrons of Sm held in the core, as many as Sm³⁺ has", "program": "VASP 6.6.1, with our DFT code for the band gap and the permittivities, and pydefect 0.10.1 for the correction", "known_error": "This sort of defect wasn't checked systematically, but donors' levels deeper than 0.1 eV were 0.3 eV from measured ones on average, and anion vacancies' 0.5 eV; any level at which the 4f shell of Sm gains or loses an electron is missing, and so is any charge that needs one."}, "notes": ["Charges from +1 to −1 were calculated, in a supercell of 48 atoms whose images lie 9.7 Å apart. There, at one mean-value k-point, away from Γ, VASP relaxed twelve defect structures with PBEsol, and then, with r²SCAN, the best at each charge that the defect held. A relaxation stops, often at its first step in the second functional, once it is predicted to gain under 4 meV more in the first or 8 meV in the second, and that gain is counted. One that runs out of steps may have up to 50 meV left. The size correction (after Kumagai and Oba) uses a static permittivity of 24 to 52 by axis.", "Each charge's spin was chosen at a k-point that splits degenerate levels, and in PBEsol unless another came close there, so a higher one may be the true one. Only the nearest neighbours are listed, so longer bonds may be left out.", "In such a compound of Pb, HSE06's gap may be too wide as well as too narrow, and the levels' depths err with it.", "The remaining notes are on the crystal's structure and ground state.", "Where empty 5f levels set the gap, that in r²SCAN can be far narrower than a hybrid functional's, and we haven't tested it against measurement.", "With spin–orbit coupling a gap in r²SCAN is usually too narrow, so it needn't be nearer the real one than the gap without."], "caution": "Some of these results are doubtful; see the notes after them.", "structure": {"cell": {"a": 5.586, "b": 7.98, "c": 8.248}, "sites": [["Pb", "4d", 0.4947, 0.2049, 0.25], ["U", "4a", 0, 0, 0], ["O", "4c", 0.8425, 0.25, 0], ["O", "4d", 0.1357, 0.0395, 0.25], ["O", "8e", 0.2963, 0.0863, 0.5782]], "relaxed_in": "r²SCAN", "starting_structure": "a calculated one from the Materials Project"}, "values": {"host_band_gap_eV": 3.14, "stable_charges": null, "transition_levels": [{"charges": "+1/-1", "above_valence_band_eV": null, "below_conduction_band_eV": null}]}, "ground_state": {"method": "r²SCAN", "program": "our DFT code", "energy_above_hull_meV_per_atom": 0, "magnetic_order": "none"}, "notes_on_the_results": {"notes": ["VASP then ran HSE06 on three of the defect's structures and on the perfect cell, with the atoms held. Those are the states that were stable in r²SCAN or might become so, and the hybrid hasn't tested any other charge. The valence-band top is the perfect cell's highest level, moved by r²SCAN's step from its k-point to the true top, and the gap of 3.1 eV is HSE06's by our DFT code. These values leave out spin–orbit coupling, which narrows the ground state's gap by 0.31 eV.", "The study in r²SCAN has these doubts. At a charge of −1, but for the move of the conduction-band bottom to HSE06's, electrons are bound hardly more deeply than in the perfect crystal, if at all, and may lie on the host. So that charge isn't counted. Whether a charge more negative than +1 is stable isn't known, since that turns on an energy that this method can't give. The hybrid ran only on its structures, so a level beside a charge of −1 isn't settled here either.", "As the Fermi level rises through the gap, the defect's charge seems to go from +1 to −1. (+1/−1) isn't settled, and came out 1.92 eV above the valence-band top and 1.22 eV below the conduction-band bottom. It takes more than one electron at once (negative U), and there the charge 0 lies 0.25 eV higher.", "Counting from the valence-band top, the study from r²SCAN's energies, in the same gap, has (+1/−1) at 1.94 eV. Not all of that study's levels are settled.", "At a charge of +1, it has 7 O at 2.35 to 2.76 Å, where Pb had 5 O at 2.40 to 2.86 Å. At a charge of −1, with two unpaired electrons and 90% of the atoms' spin on two U, it has 7 O at 2.37 to 2.65 Å, where Pb had 5 O at 2.40 to 2.86 Å.", "At a charge of 0, HSE06 leaves a force of 1.7 eV/Å, net of any in the perfect cell, on an atom of a localised state that misses being stable by 0.25 eV, so that state might gain up to some tenths of an eV by relaxing.", "The 4f electrons of Sm are held in the core, so any band edge, level or trapping that they would bring is left out. Much of the conduction-band bottom lies on U, whose 5f levels r²SCAN misplaces, so the defect's levels are less sure than usual."]}, "run_times": {"this_property": ["Our DFT code, r²SCAN single point (24 atoms, 24 k-points): 27 s on 4 vCPUs (AMD EPYC).", "Our DFT code, HSE06 single point (24 atoms, 36 k-points): 97 s on 16 vCPUs (AMD EPYC).", "Our DFT code, r²SCAN single point with band energies (24 atoms, 54 k-points, bands at 4 k-points): 12 s on 4 vCPUs (AMD EPYC).", "Our DFT code, r²SCAN DFPT Γ-point phonons, permittivity and Born charges with their ground state (24 atoms, 48 k-points, 192-point k-mesh for the field's response in a reduced basis): 17 min on 16 vCPUs (AMD EPYC).", "pydefect, finite-size charge corrections, 14 runs: 2 to 3 s each on 4 vCPUs, summing to 33 s.", "Its runs, timed or not, include those on the perfect crystal, and the semilocal search for the defect's structures."]}}